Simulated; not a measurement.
{"formula": "KMgBi", "space_group": "P4/nmm", "property": "refractive index and optical absorption", "method": {"name": "r²SCAN+rVV10 by independent particles, moved to HSE06's gap, without excitons, local fields, phonons or spin–orbit coupling", "program": "dft", "known_error": "In our test on PbTe, whose gap spin–orbit coupling nearly closes, this method falsely made it a solar cell of 28% efficiency."}, "notes": ["If p, d or f levels of Bi form a band edge, spin–orbit coupling mixes them, which can shrink the spread between polarisations.", "The onsets share the error of HSE06's gap. In our tests on 56 compounds of Tl, Pb or Bi, HSE06 without spin–orbit coupling missed the measured gap by 0.5 eV on average, and was usually too wide.", "The remaining notes are on the crystal's structure and ground state.", "The ground state's two gaps alone don't show whether spin–orbit coupling has inverted the bands.", "Without spin–orbit coupling, the gap in r²SCAN+rVV10 of a compound of Pb, Bi or Po can be far wider than the real one, as it is in PbTe and Bi₂Te₃.", "With spin–orbit coupling a gap in r²SCAN+rVV10 is usually too narrow, unless the bands are inverted, so it needn't be nearer the real one than the gap without."], "caution": "Some of these results are doubtful; see the notes after them.", "structure": {"origin_choice": 2, "cell": {"a": 4.871, "c": 8.343}, "sites": [["K", "2c", 0.25, 0.25, 0.3505], ["Mg", "2a", 0.75, 0.25, 0], ["Bi", "2c", 0.25, 0.25, 0.7933]], "relaxed_in": "r²SCAN+rVV10", "starting_structure": "a calculated one from the Materials Project"}, "values": {"refractive_index_at_long_wavelengths": 2.97, "electronic_permittivity": 8.84, "refractive_index_at_589_nm": 3.59, "refractive_index_at_589_nm_by_polarisation": {"across c": 3.64, "along c": 3.5}, "birefringence_at_long_wavelengths": 0.122, "birefringence_at_589_nm": 0.131, "abbe_number": null, "onset_of_direct_absorption_at_1_per_μm_eV": 1.13, "onset_above_band_gap_eV": 0.08, "onset_of_direct_absorption_at_10_per_μm_eV": 2.23, "direct_absorption_at_589_nm_per_μm": 7.2, "efficiency_of_an_ideal_solar_cell_0.5_μm_thick_by_direct_absorption_percent": 28.6}, "ground_state": {"method": "r²SCAN+rVV10", "program": "dft", "energy_above_hull_meV_per_atom": 0, "magnetic_order": "none"}, "notes_on_the_results": {"notes": ["Spin–orbit coupling takes much of HSE06's gap, so this spectrum, which lacks it, may be far from the real one.", "Every transition is moved up by 0.07 eV, which makes the least direct gap 1.05 eV, as in HSE06. That is also its band gap.", "The transition across r²SCAN+rVV10's least direct gap, at Γ, is allowed: its Kane energy 2|p|²/m is 6.59 eV, as a mean over polarisations (9.9 across c and 0.00 along c). That is summed over the 2 transitions within about 0.03 eV of the lowest.", "Some polarisation reaches 1 per μm at 1.09 eV, and at 1.54 eV all of them do, a spread of 0.45 eV. By axis, it is first reached at 1.09 eV across c and 1.54 eV along c.", "Up to 8 eV, the mean ε₂, smoothed, has a peak of 20 at 3.5 eV.", "Light of 589 nm lies above the direct gap, so the index there is the real part of a complex one, which we haven't tested and which can change fast with the wavelength. The mean index rises by 0.7938 from 656 to 486 nm, for an Abbe number of 3.3, which doesn't count, since the crystal absorbs at or near those wavelengths.", "Sunlight (AM1.5G) offers 45.8 mA/cm² above the band gap of 1.05 eV, of which a film 500 nm thick on a mirror, with no reflection at its front, absorbs 41.3. With only the radiative loss of a perfect absorber with that gap, a film's efficiency would be 28.6%.", "Spin–orbit coupling, which is left out, narrows the least direct gap by 0.61 eV, and may move the onsets by as much. The absorption at 589 nm could then be much stronger. A solar cell's efficiency could be far from this one.", "Spin–orbit coupling may invert these bands, which would make this spectrum's edge false."]}, "run_times": {"this_property": ["HSE06 single point (6 atoms, 72 k-points): 12 s on 16 vCPUs (AMD EPYC).", "r²SCAN+rVV10 single point with independent-particle optics, 2 runs (6 atoms, 150 k-points): 11 s (1 k-point for the optics, 11 empty bands) and 89 s (35 empty bands) on 4 vCPUs (AMD EPYC).", "Together these used 9.9 vCPU-minutes."]}}